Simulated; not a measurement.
{"step": "N2* → 2 N*", "face": "Ti₅Si₃(0001)", "about": "Part of a network of reactions for the thermal atomic layer deposition of Ti5Si3 on itself. The slab was cut from the crystal at rev-vdW-DF2's lattice (a = 7.444, c = 5.105 Å), and is 7.7 Å thick, with its lowest 53% of atoms held and Si and Ti outermost. In rev-vdW-DF2 it had the lowest surface energy of 13 endings of 3 low-index faces that aren't polar, each in its smallest cell, at chemical potentials midway between those of the film's equilibria with its two neighbouring solids. It's a magnet in rev-vdW-DF2, with up to 0.3 μB on an atom, and the learned potentials that proposed its structures take no spin. In rev-vdW-DF2's tests of this slab with Cl, CO and an adatom, a finer k-mesh than the energies' moved an energy of adsorption by up to 0.005 eV (0.2%), and more held layers by 0.08 eV (3.8%), where the percentages are of those energies' mean size. The moments lie in the slab's held underside, and the calculated crystal has none. They vary by a few μB a cell with the method and the k-mesh, at little cost in energy. r²SCAN+rVV10 would make the clean slab a stronger magnet, and 10 meV an atom lower than without spin, but that state isn't used.", "method": "Plane-wave PAW DFT in our DFT code. rev-vdW-DF2 made the structures and vibrations, from starts that learned potentials proposed, and r²SCAN+rVV10, optB88-vdW and RPBE are single points on those structures. optB88-vdW is close kin to rev-vdW-DF2, so their agreement shows little, and RPBE has no dispersion, so it binds large fragments too weakly. A star marks what is adsorbed. Each fragment is alone in its cell on a clean face, where a film that grows is crowded and rough. Energies are electronic, with no zero-point energy unless they say so. The slab is Ti54Si36, with its lowest 48 atoms held, in a cell of 1.44 nm² by 22.5 Å, with a dipole correction. Its k-mesh is 2×2 shifted for structures and 3×3 shifted for energies, which are extrapolated from a Gaussian smearing of 0.2 eV. Each energy had a search for lower electronic states. rev-vdW-DF2's also tested for a magnet, and the other methods have spin only where it found one. Wavenumbers are with the slab held still, so by the reduced mass the stretch of a bond to one of its atoms is too low, by up to about half where that atom is much the lighter. Reactants and products are each at their lowest found, and apart, from runs that aren't among those timed here. Free molecules and solids were relaxed in rev-vdW-DF2 too, in cells and meshes of their own, and each method has one cutoff for them and the slab. Atoms count as bonded within 1.22 times the sum of their covalent radii plus 0.1 Å, and hollows of different stacking aren't told apart.", "search": "The learned potential PET-MAD began 18 scans and 40 guesses with the bonds half made, and refined the lowest, which it also tried at 24 other places. Another learned potential climbed from 32 copies of the lowest tops. DFT tried 1 of the lowest paths, and a lower one may exist. Moves between sites and conformers are taken to be faster than the step. One calculator jumped between all these structures, which is the likely cause of any warning on its trajectory's energy.", "known_errors": ["Against 15 barriers of small molecules on Ru, Rh, Ir and NiAl, derived from measurements (three are those of functionals that match molecular beams, one of them RPBE), the mean absolute error was 0.41 eV (46% of the mean size) in rev-vdW-DF2, 0.50 (55%) in r²SCAN+rVV10, 0.35 (39%) in optB88-vdW and 0.16 (18%) in RPBE. On average rev-vdW-DF2 put the 7 from the gas 0.56 eV (77%) too low, the 5 splittings on the surface 0.29 eV (31%) too low and the 3 recombinations 0.28 eV (22%) too high. In rev-vdW-DF2, 29 differences between them of over 0.2 eV (0.87 on average) were 58% off, and 86% had the right sign. So rev-vdW-DF2 missed our pass mark (0.2 eV and 25%, with differences under 50% off and 85% right in sign). RPBE met it. Trends between faces are barely tested. No measured case had a halogen, a precursor or a large ligand, or was on Mo or a silicide.", "A random 162 steps were searched again on PET-MAD alone, about three times as hard and from another seed. In rev-vdW-DF2 its top was over 0.1 eV lower (about 14% of a typical barrier) in 24, and that much higher in 11. Only 10 of the lower ones were converged saddles that lead to the products, and those were at most 0.5 eV lower.", "As a test of the program alone, VASP made r²SCAN+rVV10 single points on the same structures for 1099 steps of smaller fragments without spin. Its barriers differed from our DFT code's by a mean 0.004 eV (0.6% of their mean size), and by at most 0.03."], "outcome": "The top is a saddle that was converged on DFT's forces, with a negative curvature along its mode. DFT relaxations from its two sides gave the structures before and after it. Those could stop at 0.05 eV/Å, so either may be a shelf and no true minimum.", "top_above_the_reactants_eV": {"rev-vdW-DF2": 0.7, "r²SCAN+rVV10": 0.74, "optB88-vdW": 0.65, "RPBE": 0.73, "range": "0.09 eV, 13% of their mean size (0.09 eV without RPBE)"}, "top_above_the_free_molecule_eV": {"rev-vdW-DF2": -1.78, "r²SCAN+rVV10": -1.84, "optB88-vdW": -1.73, "RPBE": -0.76, "range": "1.08 eV, 71% of their mean size (0.11 eV without RPBE)", "signs": "agree"}, "reaction_energy_eV": {"rev-vdW-DF2": -6.2, "r²SCAN+rVV10": -6.39, "optB88-vdW": -6.31, "RPBE": -5.44, "range": "0.95 eV, 16% of their mean size (0.19 eV without RPBE)", "signs": "agree"}, "rates": {"about": "By transition-state theory, at kT/h over the highest in free energy of the top and the two sides, with no tunnelling, diffusion or count of equivalent paths. Where two fragments meet, a constant is per site, and is to be multiplied by both coverages. The adsorbate's atoms vibrate harmonically on a rigid slab, with imaginary modes and those under 50 cm⁻¹ raised to that, which understates the entropy of what is loosely bound.", "°C": [200, 300, 400], "forward": {"rev-vdW-DF2_zero_point_change_to_the_top_eV": -0.05, "rev-vdW-DF2_prefactor_over_the_top_at_300_°C_per_s": "8.2e+12", "log10_rate_constant_per_s": {"rev-vdW-DF2": [5.9, 7.2, 8.1], "r²SCAN+rVV10": [5.5, 6.9, 7.8], "optB88-vdW": [6.5, 7.7, 8.5], "RPBE": [5.6, 6.9, 7.9], "range": [1.0, 0.8, 0.7], "range_without_RPBE": [1.0, 0.8, 0.7]}}, "backward": {"rev-vdW-DF2_zero_point_change_to_the_top_eV": -0.05, "rev-vdW-DF2_prefactor_over_the_top_at_300_°C_per_s": "1.4e+13", "log10_rate_constant_per_s": {"rev-vdW-DF2": [-60.0, -47.2, -38.2], "r²SCAN+rVV10": [-62.3, -49.1, -39.8], "optB88-vdW": [-60.5, -47.6, -38.5], "RPBE": [-52.1, -40.6, -32.6], "range": [10.2, 8.5, 7.2], "range_without_RPBE": [2.3, 1.9, 1.6]}}, "from_the_gas": {"about": "Of an ideal gas that is trapped at every collision, and then either leaves or takes this step, on 15 sites a nm².", "collisions_per_site_and_s_at_10_Pa": [15000.0, 14000.0, 13000.0], "log10_chance_per_collision": {"rev-vdW-DF2": [0.0, 0.0, 0.0], "r²SCAN+rVV10": [0.0, 0.0, 0.0], "optB88-vdW": [0.0, 0.0, 0.0], "RPBE": [0.0, 0.0, 0.0], "range": [0.0, 0.0, 0.0], "range_without_RPBE": [0.0, 0.0, 0.0]}}}, "in_rev-vdW-DF2": {"apart": {"N2*": "N to 3 Ti; N to 1 Si and 2 Ti", "N*": "N to 6 Ti"}, "along_the_path": {"before": {"eV_against_the_top_on_the_structures_mesh": -0.72, "parting_N1–N2_Å": 1.35, "bonded": "N to 3 Ti; N to 1 Si and 2 Ti"}, "top": {"eV_against_the_top_on_the_structures_mesh": 0.0, "parting_N1–N2_Å": 1.83, "bonded": "N to 3 Ti; N to 1 Si and 2 Ti"}, "after": {"eV_against_the_top_on_the_structures_mesh": -1.59, "parting_N1–N2_Å": 2.81, "bonded": "N to 1 Si and 2 Ti (×2)"}}, "at_the_top": {"bonds_to_the_slab_Å": {"N1–Ti(s)": [1.85, 1.91, 2.24], "N2–Si(s)": [1.86], "N2–Ti(s)": [1.91, 2.15]}, "own_bonds_Å": {"N1–N2": 1.83}, "bader_charge_e": -2.38, "bader_charges_e": {"N1": -1.1, "N2": -1.28}, "work_function_eV": {"clean": 4.54, "with_it": 4.76}, "d_band_centre_of_the_bonded_atoms_when_clean_eV": 0.95, "moment_of_the_cell_μB": {"clean": 2.07, "with_it": 0.49}, "largest_move_of_a_slab_atom_Å": 0.26, "wavenumbers_cm-1": "483i 258 373 466 502 532", "structure_Å": "N1 0.00 0.00 0.79; N2 -0.43 1.75 1.09; Ti(s) -0.34 -1.54 -0.18; Ti(s) -1.77 1.06 -0.08; Ti(s) 1.27 1.13 -0.07; Si(s) -0.26 3.16 -0.10"}}, "notes": ["No barrier was sought between the gas and its adsorbed state."], "doubts": ["Some of these results are doubtful; see the notes after them."], "notes_on_the_results": {"doubts": ["N2* has no spin in r²SCAN+rVV10, which would make the slab a stronger magnet. Its energy includes rev-vdW-DF2's change with spin less the clean slab's, of -0.01 eV.", "N2* had the program's warning on its electronic state: unconfirmed state.", "N* has no spin in r²SCAN+rVV10, which would make the slab a stronger magnet. Its energy includes rev-vdW-DF2's change with spin less the clean slab's, of -0.01 eV.", "N* had the program's warning on its electronic state: unconfirmed state.", "N* has an atom of N sunk below the slab's outer ones, and lies 1.59 eV in rev-vdW-DF2 under its lowest pose without that. Sites under a face weren't sought, so another face's or fragment's may have been missed.", "The top has no spin in r²SCAN+rVV10, which would make the slab a stronger magnet. Its energy includes rev-vdW-DF2's change with spin less the clean slab's, of -0.01 eV.", "The top had the program's warning on its electronic state: unconfirmed state."]}, "run_times": ["a search for a fragment's poses with the learned potential PET-MAD (92 atoms): 186 s on 16 vCPUs (Intel Xeon).", "a search for a step's saddles with the learned potential PET-MAD (92 atoms): 747 s on 16 vCPUs (AMD EPYC).", "rev-vdW-DF2 search for a saddle and its ends in our DFT code, with the learned potential PET-MAD choosing the steps (92 atoms): 1,489 s on 16 vCPUs (Intel Xeon).", "rev-vdW-DF2 relaxation of a slab in our DFT code (90 atoms): 360 s on 16 vCPUs (AMD EPYC).", "rev-vdW-DF2 single point on a slab in our DFT code, with a search for lower electronic states, 5 runs (90 to 92 atoms): 96 to 2,087 s each on 16 vCPUs (AMD EPYC, Intel Xeon).", "r²SCAN+rVV10 single point on a slab in our DFT code, with a search for lower electronic states, 2 runs (90 to 92 atoms): 149 to 187 s each on 16 vCPUs (AMD EPYC).", "optB88-vdW single point on a slab in our DFT code, with a search for lower electronic states, 2 runs (90 to 92 atoms): 725 to 1,603 s each on 16 vCPUs (AMD EPYC, Intel Xeon).", "RPBE single point on a slab in our DFT code, with a search for lower electronic states, 2 runs (90 to 92 atoms): 799 to 1,326 s each on 16 vCPUs (AMD EPYC, Intel Xeon).", "searches for saddles and their ends with a learned potential, and not DFT (92 atoms): 15 s on one shared H100.", "rev-vdW-DF2 force constants of an adsorbate by finite differences in our DFT code (92 atoms): 564 s on 16 vCPUs (AMD EPYC)."]}